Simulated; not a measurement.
{"series": "On oxides, a metal atom takes 1 SCH₃", "what_changes": "the surface", "about": "These values are gathered from the members' own records, and the series may have further members that aren't given here. A pair of members is compared in the methods that have both. The methods disagree on it if two put it in opposite orders, each by more than any stated margin, and it's otherwise too close to tell if one is within that margin. Signs are counted likewise. A percentage is null where the mean size is within the margin. Agreement between methods doesn't show that they're right.", "quantities": [{"quantity": "the energy to take up the last ligand from its acid, in eV", "methods_and_checks": ["A model of a step in thermal atomic layer etching. Materials and reagents are varied systematically, so this pair needn't be a known or workable etch. Each value is the energy of its equation's right side less the left, so a large positive one is a very unfavourable step. What isn't in square brackets is a gas. Each gas is the one written molecule, though some would condense or form dimers, as those of Al and Ga do strongly. Plane-wave PAW DFT, with no zero-point terms. Learned potentials proposed the structures, r²SCAN+rVV10 converged them, and any other method is a single point on those. RPBE has no dispersion term, so can put a state that dispersion binds, as it does a large adsorbed molecule, far too high. This sort missed our check against whether acetylacetone etches oxide powders continuously, a little or not at all, which tests only an order. Over 9 cases, the energy of an atom's whole removal from one flat face in r²SCAN+rVV10 put 7 of 20 like pairs (35%) in the measured order, where the mark was 75% and chance gives 50%. So these energies alone don't tell which oxides an acid etches. No other acid was tested. Split afterwards, 4 of 6 pairs of one valence were right, but only 3 of the other 14. The likely reason is that these energies lack the entropy of the gas that is used up, and so favour a metal that takes more ligands. With two or more ligands on the atom, one search alone can miss a far lower form. "], "members": [{"member": "amorphous SiO₂ with 1.4 free OH per nm²", "note": "[surface] + CH₃SH → [Si with 1 SCH₃, 1 H]. The reacting Si is in a strained three-membered ring, so it's probably more reactive than most of a silica surface. The whole face can rebuild to a lower form. Its own record lists a doubt.", "r²SCAN+rVV10": -1.35, "HSE06-D3(BJ)": -1.46, "rev-vdW-DF2": -1.12, "RPBE": -0.26, "ωB97M-V": -1.27}, {"member": "bare Cr₂O₃(01-12)", "note": "[surface] + CH₃SH → [Cr with 1 SCH₃, 1 H].", "r²SCAN+rVV10": -1.6, "HSE06-D3(BJ)": -1.64, "rev-vdW-DF2": -1.3, "RPBE": -0.42, "ωB97M-V": -1.57}, {"member": "bare MgO(100)", "note": "[surface] + CH₃SH → [Mg with 1 SCH₃, 1 H].", "r²SCAN+rVV10": -0.54, "HSE06-D3(BJ)": -0.74, "rev-vdW-DF2": -0.36, "RPBE": 0.17, "ωB97M-V": -0.43}, {"member": "bare bixbyite In₂O₃(111)", "note": "[surface] + CH₃SH → [In with 1 SCH₃, 1 H]. With 1 SCH₃, 1 of the surface's own O has changed site. That state's energy includes this, on which the methods can differ much. By DFT, the surface with 1 SCH₃ on its In atom and 1 H on its O atoms is metastable by about 0.7 eV.", "r²SCAN+rVV10": -1.73, "HSE06-D3(BJ)": -1.84, "rev-vdW-DF2": -1.49, "RPBE": -0.81, "ωB97M-V": -1.73}, {"member": "bare bixbyite Y₂O₃(111)", "note": "[surface] + CH₃SH → [Y with 1 SCH₃, 1 H]. With 1 SCH₃, 1 of the surface's own O has changed site. That state's energy includes this, on which the methods can differ much. By a learned potential, the surface with 1 SCH₃ on its Y atom and 1 H on its O atoms is metastable by about 0.6 eV.", "r²SCAN+rVV10": -2.04, "HSE06-D3(BJ)": -2.16, "rev-vdW-DF2": -1.81, "RPBE": -1.23, "ωB97M-V": -2.1}, {"member": "bare monoclinic HfO₂(-111)", "note": "[surface] + CH₃SH → [Hf with 1 SCH₃, 1 H].", "r²SCAN+rVV10": -1.9, "HSE06-D3(BJ)": -2.03, "rev-vdW-DF2": -1.63, "RPBE": -0.73, "ωB97M-V": -1.95}, {"member": "bare monoclinic ZrO₂(-111)", "note": "[surface] + CH₃SH → [Zr with 1 SCH₃, 1 H].", "r²SCAN+rVV10": -1.8, "HSE06-D3(BJ)": -1.95, "rev-vdW-DF2": -1.56, "RPBE": -0.67, "ωB97M-V": -1.85}, {"member": "bare rutile SnO₂(110)", "note": "[surface] + CH₃SH → [Sn with 1 SCH₃, 1 H]. Its own record lists a doubt.", "r²SCAN+rVV10": -2.3, "HSE06-D3(BJ)": -2.42, "rev-vdW-DF2": -2.01, "RPBE": -1.15}, {"member": "bare rutile TiO₂(110)", "note": "[surface] + CH₃SH → [Ti with 1 SCH₃, 1 H]. Its own record lists a doubt.", "r²SCAN+rVV10": -1.22, "HSE06-D3(BJ)": -1.34, "rev-vdW-DF2": -1.05, "RPBE": -0.16, "ωB97M-V": -1.17}, {"member": "bare wurtzite ZnO(10-10)", "note": "[surface] + CH₃SH → [Zn with 1 SCH₃, 1 H].", "r²SCAN+rVV10": -2.03, "HSE06-D3(BJ)": -2.09, "rev-vdW-DF2": -1.86, "RPBE": -1.32, "ωB97M-V": -2.03}, {"member": "bare α-Al₂O₃(0001)", "note": "[surface] + CH₃SH → [Al with 1 SCH₃, 1 H].", "r²SCAN+rVV10": -1.55, "HSE06-D3(BJ)": -1.66, "rev-vdW-DF2": -1.42, "RPBE": -0.99, "ωB97M-V": -1.52}, {"member": "bare β-Ga₂O₃(010)", "note": "[surface] + CH₃SH → [Ga with 1 SCH₃, 1 H]. The whole face can rebuild to a lower form.", "r²SCAN+rVV10": -3.32, "HSE06-D3(BJ)": -3.41, "rev-vdW-DF2": -3.01, "RPBE": -2.26, "ωB97M-V": -3.24}], "agreement": {"margin": 0.03, "all methods but RPBE": {"on_each_member's_sign": {"agree": 12, "disagree": 0}, "on_each_pair's_order": {"agree": 64, "disagree": 2}}, "all methods": {"on_each_member's_sign": {"agree": 11, "disagree": 1}, "on_each_pair's_order": {"agree": 57, "disagree": 9}}, "HSE06-D3(BJ) against r²SCAN+rVV10": {"on_each_member's_sign": {"agree": 12, "disagree": 0}, "on_each_pair's_order": {"agree": 64, "disagree": 0, "too_close_to_tell": 2}, "mean_difference": -0.113, "mean_absolute_difference_as_percent_of_the_mean_size": 6.4, "mean_absolute_difference_in_changes_between_members_as_percent_of_their_mean_size": 6.1}, "rev-vdW-DF2 against r²SCAN+rVV10": {"on_each_member's_sign": {"agree": 12, "disagree": 0}, "on_each_pair's_order": {"agree": 64, "disagree": 1, "too_close_to_tell": 1}, "mean_difference": 0.23, "mean_absolute_difference_as_percent_of_the_mean_size": 12.9, "mean_absolute_difference_in_changes_between_members_as_percent_of_their_mean_size": 9.2}, "ωB97M-V against r²SCAN+rVV10": {"on_each_member's_sign": {"agree": 11, "disagree": 0}, "on_each_pair's_order": {"agree": 54, "disagree": 0, "too_close_to_tell": 1}, "mean_difference": 0.02, "mean_absolute_difference_as_percent_of_the_mean_size": 2.8, "mean_absolute_difference_in_changes_between_members_as_percent_of_their_mean_size": 9.4}, "RPBE against r²SCAN+rVV10": {"on_each_member's_sign": {"agree": 11, "disagree": 1}, "on_each_pair's_order": {"agree": 57, "disagree": 8, "too_close_to_tell": 1}, "mean_difference": 0.963, "mean_absolute_difference_as_percent_of_the_mean_size": 54.0, "mean_absolute_difference_in_changes_between_members_as_percent_of_their_mean_size": 33.3}}}]}